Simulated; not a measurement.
{"formula": "GaPO4", "space_group": "C222_1", "property": "refractive index and optical absorption", "method": {"name": "r²SCAN by independent particles, moved to HSE06's gap, without excitons, local fields, phonons or spin–orbit coupling", "program": "dft", "known_error": "In our tests on 54 crystals with direct gaps over 1.2 eV, it missed the refractive index measured below the gap by 3% on average, while Abbe numbers were about a quarter too high, and absorption near the edge was often only half the measured."}, "notes": ["The onsets share the error of HSE06's gap. In our tests on 19 crystals other than halides to which it gave over 6 eV, HSE06 missed the measured gap, mostly an edge of absorption, by 0.65 eV on average, and was usually too narrow.", "The remaining notes are on the crystal's structure and ground state.", "A real form can lie above another if it is made at high pressure or temperature. DFT can also misrank two forms, as r²SCAN puts rutile above anatase, and hcp Co above bcc.", "The gap in r²SCAN is typically 20 to 30% too narrow, by our tests."], "caution": "The crystal's structure or ground state is in some doubt; see the notes after the results.", "values": {"refractive_index_at_long_wavelengths": 1.55, "electronic_permittivity": 2.41, "refractive_index_at_589_nm": 1.56, "refractive_index_at_589_nm_by_polarisation": {"along a": 1.56, "along b": 1.55, "along c": 1.57}, "birefringence_at_long_wavelengths": 0.017, "birefringence_at_589_nm": 0.017, "abbe_number": 75, "onset_of_direct_absorption_at_1_per_μm_eV": 7.53, "onset_above_band_gap_eV": 0.91, "onset_of_direct_absorption_at_10_per_μm_eV": 8.12, "direct_absorption_at_589_nm_per_μm": 0, "efficiency_of_an_ideal_solar_cell_0.5_μm_thick_by_direct_absorption_percent": 0.0}, "measured": ["Measured on GaPO4 (P3121): electronic permittivity 2.57 (optical).", "Measured on GaPO4 (cristobalite type): refractive index 1.56 (at 589 nm).", "Measured on GaPO4 (P3121): refractive index 1.599 (single crystal, in the basal plane).", "Measured on GaPO4 (P3121): refractive index 1.611 (single crystal, along c)."], "structure": {"cell": {"a": 6.963, "b": 6.986, "c": 6.887}, "sites": [["Ga", "4a", 0.1842, 0, 0], ["P", "4b", 0, 0.3198, 0.25], ["O", "8c", 0.0272, 0.1984, 0.0664], ["O", "8c", 0.1773, 0.4463, 0.2827]], "relaxed_in": "r²SCAN", "starting_structure": "a measured one from the Crystallography Open Database"}, "ground_state": {"method": "r²SCAN", "program": "dft", "energy_above_hull_meV_per_atom": 8, "magnetic_order": "none"}, "notes_on_the_results": {"notes": ["Every transition is moved up by 1.26 eV, which makes the least direct gap 6.63 eV, as in HSE06. That is also its band gap.", "The transition across r²SCAN's least direct gap, at Γ, is forbidden or nearly so: its Kane energy 2|p|²/m is under 0.01 eV. The first transition at that point whose mean Kane energy is 1 eV or more lies 1.30 eV higher.", "Direct absorption that is under 1 per μm, but can still matter in a thick piece, begins at the least direct gap of 6.63 eV.", "Some polarisation reaches 1 per μm at 7.41 eV, and at 7.71 eV all of them do, a spread of 0.30 eV. By axis, it is first reached at 7.41 eV along a, 7.50 eV along b and 7.71 eV along c.", "Up to 14 eV, the mean ε₂, smoothed, has peaks of 2.1 at 9.2 eV, 1.5 at 10.4 eV, 2.9 at 12.2 eV and 3.2 at 13.7 eV.", "The remaining notes are on the crystal's structure and ground state.", "The crystal lies 8 meV per atom above another structure of this formula, a measured one (COD 1518035) in space group P3_121."]}, "run_times": {"this_property": ["HSE06 single point with band energies (12 atoms, 32 k-points, bands at 1 k-point): 19 s on 16 vCPUs (AMD EPYC).", "r²SCAN single point with independent-particle optics, 2 runs (12 atoms, 96 k-points): 14 s (1 k-point for the optics, 24 empty bands) and 2.9 min (37 empty bands) on 4 vCPUs (AMD EPYC).", "Together these used 18 vCPU-minutes."]}}